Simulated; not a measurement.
{"formula": "VSiAs", "space_group": "P4/nmm", "property": "plasma frequency and Fermi velocity", "method": {"name": "r²SCAN", "program": "The DFT code and BoltzTraP2 26.3.1", "known_error": "In our tests on 28 metals, its plasma frequencies missed the measured ones by 13% in the median and were mostly too high, most of all in the magnets Fe and FeSn, at 1.7 and 2.6 times the measured."}, "notes": ["BoltzTraP2 interpolated the bands from 3780 irreducible k-points. The sums over the Fermi surface are at 300 K, without spin–orbit coupling. The plasma frequency is Drude's, unscreened. All electrons are taken to have one mean free path λ, which isn't calculated. Correlations that make electrons heavier are left out."], "structure": {"origin_choice": 2, "cell": {"a": 3.389, "c": 7.442}, "sites": [["V", "2c", 0.25, 0.25, 0.2529], ["Si", "2a", 0.75, 0.25, 0], ["As", "2c", 0.25, 0.25, 0.6149]], "relaxed_in": "r²SCAN", "starting_structure": "a calculated one, made by putting other elements into a structure from the Materials Project or the Crystallography Open Database and relaxing it with the learned potential PET-OMat"}, "values": {"plasma_frequency_eV": 1.91, "rms_fermi_velocity_1e5_m_per_s": 3.55, "resistivity_times_mean_free_path_1e-16_ohm_m2": 50.7, "lowest_plasma_frequency_eV": 1.72, "highest_plasma_frequency_eV": 2.0, "resistivity_times_mean_free_path_along_best_axis_1e-16_ohm_m2": 45.5, "resistivity_times_mean_free_path_along_worst_axis_1e-16_ohm_m2": 65.6}, "ground_state": {"method": "r²SCAN", "program": "dft", "energy_above_hull_meV_per_atom": 16, "magnetic_order": "none"}, "notes_on_the_results": {"notes": ["The plasma frequency is 2.00 eV in the ab plane and 1.72 along c, with a root mean square of 1.91. On their own k-mesh, these sums have 0.16 states per eV and atom at the Fermi level.", "The resistivity times λ is 45.5 × 10⁻¹⁶ Ω m² in the ab plane and 65.6 along c, with a harmonic mean of 50.7."]}, "run_times": {"this_property": ["r²SCAN single point with band energies, 6 runs (6 atoms, 512 k-points): from 10 s (bands at 93 k-points) to 16 s (bands at 320 k-points) on 4 vCPUs (AMD EPYC), summing to 80 s.", "r²SCAN single point with band energies, 4 runs (6 atoms, 512 k-points): from 6 s (bands at 550 k-points) to 13 s (bands at 1,890 k-points) on 16 vCPUs (AMD EPYC), summing to 41 s.", "BoltzTraP2, band interpolation and Boltzmann transport, 4 runs (6 atoms, 6 bands): from 3 s (93 irreducible k-points) to 16 s (1,470 irreducible k-points) on 4 vCPUs (AMD EPYC), summing to 29 s.", "BoltzTraP2, band interpolation and Boltzmann transport (6 atoms, 6 bands, 3,780 irreducible k-points): 64 s on 32 vCPUs (Intel Xeon).", "Together these used 52 vCPU-minutes."]}}